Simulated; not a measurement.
{"formula": "C12H11NO3", "space_group": "Pc", "property": "band gap", "method": {"name": "HSE06, without phonons or spin–orbit coupling, but for the values that name the coupling", "program": "dft", "known_error": "In our tests on crystals of molecules or rare-gas atoms, HSE06's gap was 2 to 4.6 eV narrower than our G₀W₀'s and 3.8 narrower than one measured band gap, though 0.3 above one edge of absorption."}, "notes": ["Coordinates of k are in the reciprocal axes of the conventional cell."], "values": {"band_gap_eV": 4.15, "gap_type": "indirect", "valence_top_at": "zone-boundary point k = (0.5, 0, 0)", "conduction_bottom_at": "Γ", "least_direct_gap_eV": 4.44, "least_direct_gap_at": "Γ", "band_gap_with_spin_orbit_eV": 4.15}, "structure": {"cell": {"a": 4.988, "b": 10.018, "c": 10.118, "beta": 98.46}, "sites": [["C", "2a", 0, -0.0036, 0], ["C", "2a", 0.0613, 0.08, 0.1102], ["C", "2a", 0.0594, 0.4008, 0.6595], ["C", "2a", 0.4799, 0.3266, 0.0522], ["C", "2a", 0.5986, 0.1255, 0.9262], ["C", "2a", 0.6285, 0.3143, 0.4751], ["C", "2a", 0.6605, 0.2104, 0.0358], ["C", "2a", 0.6699, 0.261, 0.6043], ["C", "2a", 0.7666, 0.0187, 0.9087], ["C", "2a", 0.808, 0.4125, 0.4443], ["C", "2a", 0.8914, 0.1863, 0.1284], ["C", "2a", 0.8858, 0.3045, 0.6961], ["H", "2a", 0.1329, 0.0859, 0.4841], ["H", "2a", 0.149, 0.4743, 0.0056], ["H", "2a", 0.2425, 0.0633, 0.1819], ["H", "2a", 0.2336, 0.439, 0.7245], ["H", "2a", 0.4452, 0.3099, 0.2948], ["H", "2a", 0.4166, 0.1449, 0.8562], ["H", "2a", 0.5334, 0.1843, 0.6302], ["H", "2a", 0.7175, 0.0474, 0.3238], ["H", "2a", 0.7883, 0.4597, 0.3472], ["H", "2a", 0.9234, 0.264, 0.7963], ["H", "2a", 0.9389, 0.2525, 0.2136], ["O", "2a", 0.3255, 0.3672, 0.9503], ["O", "2a", 0.424, 0.2714, 0.3856], ["O", "2a", 0.4915, 0.3801, 0.1662], ["N", "2a", 0.0136, 0.4512, 0.5358]], "relaxed_in": "r²SCAN+rVV10", "starting_structure": "a measured one from the Crystallography Open Database"}, "ground_state": {"method": "r²SCAN+rVV10", "program": "dft", "energy_above_hull_meV_per_atom": 183, "band_gap_eV": 3.31, "magnetic_order": "none"}, "notes_on_the_results": {"notes": ["Spin–orbit coupling doesn't change the gap in r²SCAN on this structure, and so is taken not to change HSE06's."]}, "run_times": {"this_property": ["HSE06 single point with band energies (54 atoms, 12 k-points, bands at 7 k-points): 42 s on 16 vCPUs (Intel Xeon).", "r²SCAN single point, 2 runs (54 atoms): 10 s (20 k-points) and 10 s (72 k-points) on 16 vCPUs.", "r²SCAN single point with band energies, 3 runs (54 atoms, 20 k-points): from 6 s (bands at 8 k-points) to 20 s (bands at 24 k-points) on 16 vCPUs, summing to 38 s.", "r²SCAN+SOC single point with band energies (54 atoms, 20 k-points, with a search for the band edges over many further k-points): 57 s on 16 vCPUs (AMD EPYC).", "Together these used 42 vCPU-minutes.", "Of these, the runs added for a study of the band edges with spin–orbit coupling (methods run: r²SCAN, r²SCAN+SOC) used 31 vCPU-minutes.", "A calculation may also rest on runs that weren't added for it."]}}